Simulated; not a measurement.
{"formula": "PbReO4Cl", "space_group": "Pmn2_1", "property": "second-order optical susceptibility", "method": {"name": "r²SCAN perturbation theory to third order, for the electrons at low frequency with the ions held", "program": "The DFT code, with our own scripts for the figures over directions", "known_error": "In our tests on 17 crystals with gaps over 1.5 eV in r²SCAN, a main entry was typically 15% from the one measured with infrared light and at worst 3 times it, in NaNO₂, and small entries were far rougher."}, "notes": ["The response has local fields but no excitons, and keeps r²SCAN's own gap, which is about 3.8 eV on its k-mesh, though a mesh can miss the band edges.", "d is half of χ⁽²⁾, in Voigt's notation with x, y and z along a, b and c. Symmetry, and Kleinman's at low frequency, gives the entries that aren't listed, and all change sign in the inverted crystal.", "A powder's d is Kurtz and Perry's root mean square over orientations, which ignores phase matching. The largest d is a size, without its sign.", "Miller's ratio is the powder's d over the cube of the mean linear susceptibility.", "Where a cation has a lone pair, as Pb, Bi and Sn can, r²SCAN can greatly overstate the polar distortion, as it did in PbTiO₃ and Sn₂P₂S₆.", "The tests that give the known error had no compound of Pb.", "The values leave out spin–orbit coupling.", "The remaining notes are on the crystal's structure and ground state.", "The gap in r²SCAN is typically 20 to 30% too narrow, by our tests.", "With spin–orbit coupling a gap in r²SCAN is usually too narrow, so it needn't be nearer the real one than the gap without."], "values": {"powder_d_pm_per_V": 1.76, "largest_d_with_pump_and_harmonic_polarised_alike_pm_per_V": 2.88, "light_polarised_for_that_d": "at θ = 54° from z and φ = 0° from x", "d_pm_per_V": {"d31": -2.43, "d32": -0.73, "d33": -0.38}, "refractive_indices_for_light_polarised": {"along a": 2.063, "along b": 2.036, "along c": 1.976}, "miller_ratio_pm_per_V": 0.059}, "structure": {"cell": {"a": 5.718, "b": 9.446, "c": 4.516}, "sites": [["Pb", "2a", 0, 0.1774, 0], ["Re", "2a", 0, 0.6301, 0.0079], ["O", "2a", 0, 0.4559, 0.8926], ["O", "2a", 0, 0.6291, 0.3868], ["O", "4b", 0.2483, 0.2807, 0.3981], ["Cl", "2a", 0, 0.9632, 0.4337]], "relaxed_in": "r²SCAN", "starting_structure": "a measured one from the Crystallography Open Database"}, "ground_state": {"method": "r²SCAN", "program": "dft", "energy_above_hull_meV_per_atom": 0, "magnetic_order": "none"}, "run_times": {"this_property": ["r²SCAN DFPT Raman tensors and χ⁽²⁾ with their ground state (14 atoms, 24 k-points, further k-points of its own for the field's response): 49 s on 16 vCPUs (AMD EPYC)."]}}